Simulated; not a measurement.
{"material": "amorphous Si₅₄N₂₁H₁₄C₁₁ at 2.229 g/cm³", "family": "covalent amorphous films", "design": {"base": "Si", "second": "N", "second_percent": 21, "third": "C", "third_percent": 11, "fourth": "H", "fourth_percent": 14, "packing": 88}, "nominal_atomic_percent": {"C": 11.0, "H": 14.0, "N": 21.0, "Si": 54.0}, "method": "One cell of this glass, which learned potentials quenched from the melt and DFT then relaxed. One cell's values scatter about the glass's. Springs hindered gas molecules from forming while it was hot, and where there is Si they also hinder any O from bonding to C or H. The density is an input. So fast a quench leaves far more dangling bonds than a real film has, and the composition may really crystallise or unmix. VASP then calculated the cells in r²SCAN+rVV10 at one k-point, without spin. A cell counts as relaxed if no force is over 0.15 eV/Å. A learned potential proposes how the ions follow a strain or a field, and directions in which it slides are pinned. That can leave one cell's modulus a fifth too high. The moduli are Voigt's averages, an upper bound. Neighbours are counted within 0.4 Å of the sum of their covalent radii but not across four-membered rings, and their means are over the atoms other than hydrogen. The mean bond length averages each kind of bond's median, and leaves out bonds to hydrogen. The formation energy is from the elements' crystals and molecules, whose runs had their own cutoff and k-meshes, with no correction. The electrons' responses are plain r²SCAN's. The spectrum is of independent electrons on a finer mesh, with the empty bands raised by HSE06's shift. The index is at 633 nm, from ε∞ in a finite field, with that spectrum's dispersion. A defect's absorption can pull a cell's index below √ε∞.", "check_against_measurements": {"summary": "Against measurements on deposited films, at their measured densities, this method's mean error, and its root-mean-square error in a change, were: Young's modulus 15% high and 31% (9 cases, and 4 with no value); index 31% high and 76% (10 cases, and 7 with no value); dielectric constant κ 4% low and 23% (13 cases, and 1 with no value). Over amorphous materials of all sorts, they were 1% high and 2% for 50 bond lengths, and 1% high and 13% for 53 coordination numbers. The index did no better than predicting no change. No formation energy or thermal conductivity was compared.", "properties": {"Young's modulus": {"bar": "missed, with an error in a change of 31%, against a bar of 22% and 143% for predicting no change", "least_change_taken_as_resolved": "37%"}, "dielectric constant κ": {"bar": "missed, with an error in a change of 23%, against a bar of 15% and 40% for predicting no change", "least_change_taken_as_resolved": "27%"}, "mean bond length": {"bar": "missed, with an error in a change of 2.7% among films, against a bar of 2% and 22% for predicting no change", "least_change_taken_as_resolved": "4%"}, "mean coordination number": {"bar": "missed, with an error in a change of 13% (15% among films), against a bar of 10% and 69% for predicting no change", "least_change_taken_as_resolved": "17%"}}, "failed": {"refractive index": "an error in a change of 76%, against a bar of 3.5% and 18% for predicting no change"}}, "atoms_in_the_cell": {"C": 12, "H": 15, "N": 23, "Si": 59}, "density_g_per_cm3": 2.229, "youngs_modulus_gpa": 118.937, "mean_coordination": 3.649, "mean_bond_length_angstrom": 2.021, "formation_energy_ev_per_atom": -0.206, "pressure_gpa": -1.9, "bulk_modulus_gpa": 78.009, "shear_modulus_gpa": 47.732, "hse06_gap_between_levels_at_gamma_ev": 0.367, "failures": ["It gave no response to a field. Its gap in r²SCAN is under 0.25 eV, which is too narrow for a finite field."], "structure_from_the_learned_potential": {"cubic_cell_side_angstrom": 11.679, "positions_angstrom": {"C": [[4.248, 4.723, 1.751], [10.251, 2.243, 1.746], [1.298, 2.618, 10.153], [4.922, 3.605, 2.069], [6.149, 0.6, 4.39], [6.777, 11.533, 5.334], [8.666, 8.83, 0.695], [8.756, 9.371, 10.897], [3.973, 10.643, 9.857], [9.493, 5.975, 0.793], [4.005, 11.573, 10.851], [11.068, 1.497, 2.86]], "H": [[7.351, 6.638, 11.313], [4.57, 0.813, 10.656], [1.889, 0.809, 3.646], [0.582, 1.798, 10.149], [10.853, 2.244, 0.825], [2.04, 2.445, 10.93], [5.65, 2.939, 9.162], [6.898, 0.238, 10.541], [10.169, 3.3, 2.006], [0.779, 3.558, 10.346], [6.922, 4.489, 10.645], [4.738, 5.67, 1.511], [7.767, 9.7, 10.547], [9.077, 8.591, 10.205], [1.789, 2.669, 9.181]], "N": [[9.318, 5.183, 11.355], [1.678, 0.186, 1.185], [7.307, 6.856, 2.322], [5.706, 8.253, 0.515], [5.278, 8.453, 3.326], [8.937, 10.902, 3.29], [6.304, 6.265, 4.829], [3.677, 9.85, 1.558], [7.742, 4.163, 1.541], [3.959, 2.463, 4.389], [7.148, 1.62, 2.006], [2.217, 2.797, 2.113], [11.4, 10.164, 2.324], [9.029, 11.577, 0.672], [6.698, 3.446, 4.238], [6.521, 10.54, 1.896], [7.894, 8.647, 4.43], [4.38, 0.781, 2.045], [5.78, 2.118, 6.67], [9.54, 0.325, 9.724], [11.526, 10.377, 11.053], [8.259, 2.338, 11.18], [7.721, 1.133, 8.251]], "Si": [[0.71, 10.411, 0.916], [8.297, 10.393, 1.721], [6.681, 3.238, 2.476], [8.127, 10.35, 4.749], [2.411, 8.816, 0.827], [10.203, 7.671, 0.97], [11.266, 8.487, 2.951], [8.123, 6.976, 8.309], [7.294, 7.584, 0.761], [1.818, 5.325, 4.082], [10.686, 2.265, 7.034], [4.126, 7.533, 7.449], [9.913, 5.808, 9.823], [1.038, 1.598, 6.089], [1.64, 7.756, 4.075], [9.419, 5.626, 4.266], [1.245, 1.367, 2.422], [3.195, 6.508, 10.209], [7.979, 1.078, 9.989], [3.94, 8.3, 4.429], [10.649, 11.357, 3.345], [5.033, 7.849, 10.648], [7.356, 4.871, 5.073], [3.389, 11.472, 0.993], [9.646, 10.545, 6.513], [5.587, 2.265, 4.974], [11.438, 4.756, 4.906], [0.033, 11.109, 5.493], [9.388, 0.58, 8.011], [3.997, 4.522, 6.89], [8.001, 3.994, 11.511], [2.906, 9.076, 10.211], [2.534, 5.825, 8.079], [9.64, 8.282, 6.998], [1.821, 6.426, 0.408], [6.706, 7.574, 3.765], [5.006, 10.556, 8.184], [4.697, 6.312, 5.499], [6.043, 0.393, 2.526], [11.602, 7.142, 10.893], [2.368, 4.6, 1.939], [6.042, 8.31, 8.626], [8.469, 5.567, 2.206], [3.798, 2.301, 2.656], [9.855, 10.869, 10.952], [9.509, 7.908, 4.668], [0.121, 8.127, 7.697], [1.328, 9.185, 6.0], [3.603, 9.585, 6.454], [0.249, 5.748, 7.175], [6.48, 0.595, 7.147], [7.818, 4.795, 7.368], [8.633, 1.535, 1.055], [0.566, 9.114, 9.895], [2.755, 3.293, 5.357], [10.143, 4.38, 7.985], [11.115, 2.44, 4.623], [5.875, 3.461, 7.786], [5.269, 9.3, 1.815]]}}, "structure_relaxed_by_dft": {"cubic_cell_side_angstrom": 11.679, "positions_angstrom": {"C": [[4.259, 4.719, 1.759], [10.268, 2.244, 1.763], [1.279, 2.706, 10.204], [4.936, 3.587, 2.053], [6.141, 0.595, 4.384], [6.758, 11.527, 5.35], [8.68, 8.829, 0.644], [8.757, 9.388, 10.86], [3.955, 10.676, 9.826], [9.552, 5.948, 0.828], [4.007, 11.595, 10.839], [11.068, 1.489, 2.889]], "H": [[7.366, 6.612, 11.286], [4.591, 0.829, 10.659], [1.922, 0.834, 3.664], [0.679, 1.794, 10.252], [10.865, 2.217, 0.829], [2.091, 2.642, 10.932], [5.602, 2.925, 9.18], [6.864, 0.252, 10.554], [10.209, 3.311, 2.001], [0.652, 3.573, 10.428], [6.898, 4.49, 10.665], [4.758, 5.668, 1.531], [7.765, 9.715, 10.506], [9.096, 8.613, 10.159], [1.694, 2.811, 9.199]], "N": [[9.362, 5.157, 11.363], [1.682, 0.166, 1.216], [7.358, 6.852, 2.318], [5.717, 8.223, 0.51], [5.28, 8.421, 3.304], [8.928, 10.88, 3.289], [6.299, 6.253, 4.805], [3.671, 9.829, 1.54], [7.762, 4.168, 1.556], [3.961, 2.442, 4.381], [7.157, 1.616, 2.015], [2.215, 2.804, 2.105], [11.387, 10.147, 2.329], [9.03, 11.582, 0.676], [6.708, 3.448, 4.242], [6.524, 10.524, 1.884], [7.889, 8.639, 4.442], [4.388, 0.763, 2.044], [5.769, 2.127, 6.676], [9.525, 0.35, 9.733], [11.521, 10.393, 11.072], [8.264, 2.344, 11.196], [7.71, 1.134, 8.255]], "Si": [[0.705, 10.405, 0.933], [8.299, 10.381, 1.708], [6.692, 3.241, 2.476], [8.102, 10.355, 4.758], [2.41, 8.801, 0.784], [10.212, 7.663, 0.933], [11.22, 8.466, 2.931], [8.118, 7.002, 8.317], [7.317, 7.558, 0.742], [1.832, 5.335, 4.085], [10.683, 2.257, 7.052], [4.112, 7.522, 7.468], [9.903, 5.803, 9.828], [1.069, 1.54, 6.153], [1.609, 7.747, 4.029], [9.425, 5.612, 4.31], [1.253, 1.369, 2.44], [3.152, 6.518, 10.141], [7.952, 1.092, 10.004], [3.935, 8.271, 4.4], [10.633, 11.349, 3.35], [5.003, 7.849, 10.654], [7.345, 4.87, 5.088], [3.398, 11.472, 0.984], [9.632, 10.561, 6.521], [5.594, 2.268, 4.978], [11.473, 4.733, 4.883], [0.006, 11.104, 5.479], [9.373, 0.587, 8.018], [4.008, 4.504, 6.846], [8.005, 4.007, 11.517], [2.94, 9.072, 10.154], [2.515, 5.753, 8.061], [9.636, 8.301, 6.988], [1.807, 6.4, 0.357], [6.719, 7.558, 3.749], [4.993, 10.581, 8.168], [4.714, 6.308, 5.525], [6.053, 0.378, 2.525], [11.617, 7.154, 10.843], [2.383, 4.599, 1.951], [6.022, 8.319, 8.645], [8.53, 5.558, 2.23], [3.804, 2.291, 2.647], [9.85, 10.891, 10.951], [9.508, 7.906, 4.658], [0.123, 8.134, 7.674], [1.313, 9.182, 5.956], [3.586, 9.565, 6.453], [0.233, 5.751, 7.135], [6.458, 0.596, 7.152], [7.806, 4.812, 7.384], [8.643, 1.543, 1.071], [0.579, 9.171, 9.892], [2.75, 3.214, 5.376], [10.121, 4.372, 7.989], [11.131, 2.411, 4.69], [5.875, 3.464, 7.811], [5.272, 9.283, 1.799]]}}, "run_times": ["melt and quenches on learned NEPs in LAMMPS, and an anneal on PET-MAD-S 1.6, 6 runs (109 to 115 atoms): 5,605 to 8,294 s each on 4 vCPUs (AMD EPYC).", "r²SCAN+rVV10 relaxation in VASP, 6 runs (109 to 115 atoms): 547 to 1,495 s each on 16 vCPUs (AMD EPYC, Intel Xeon).", "r²SCAN response to a field in VASP, with no result, 2 runs: 112 to 125 s each on 16 vCPUs (AMD EPYC).", "r²SCAN+rVV10 elastic constants in VASP, 6 runs (109 to 115 atoms): 1,072 to 2,529 s each on 16 vCPUs (AMD EPYC).", "HSE06 levels in VASP, 4 runs (109 to 115 atoms): 127 to 873 s each on 16 vCPUs (AMD EPYC).", "r²SCAN optical spectrum in VASP, 4 runs (109 to 115 atoms): 680 to 1,106 s each on 16 vCPUs (AMD EPYC).", "r²SCAN response to a field in VASP, 2 runs (113 to 115 atoms): 2,713 to 2,726 s each on 16 vCPUs (AMD EPYC).", "r²SCAN+rVV10 force constants in VASP, 2 runs (113 to 115 atoms): 722 to 829 s each on 16 vCPUs (AMD EPYC).", "r²SCAN response to a field in VASP (again, by damped steps, as the Born charges had missed their sum rule) (115 atoms): 7,722 s on 16 vCPUs (AMD EPYC)."]}